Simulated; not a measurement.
{"formula": "Pd2PtGa8", "space_group": "C2/m", "property": "plasma frequency and Fermi velocity", "method": {"name": "r²SCAN", "program": "The DFT code and BoltzTraP2 26.3.1", "known_error": "In our tests on 28 metals, its plasma frequencies missed the measured ones by 13% in the median and were mostly too high, most of all in the magnets Fe and FeSn, at 1.7 and 2.6 times the measured."}, "notes": ["BoltzTraP2 interpolated the bands from 2482 irreducible k-points. The sums over the Fermi surface are at 300 K, without spin–orbit coupling. The plasma frequency is Drude's, unscreened. All electrons are taken to have one mean free path λ, which isn't calculated. Correlations that make electrons heavier are left out."], "values": {"plasma_frequency_eV": 4.82, "rms_fermi_velocity_1e5_m_per_s": 8.21, "resistivity_times_mean_free_path_1e-16_ohm_m2": 18.2, "lowest_plasma_frequency_eV": 3.77, "highest_plasma_frequency_eV": 5.78, "resistivity_times_mean_free_path_along_best_axis_1e-16_ohm_m2": 13.5, "resistivity_times_mean_free_path_along_worst_axis_1e-16_ohm_m2": 27.6}, "structure": {"cell": {"a": 17.327, "b": 4.069, "c": 5.301, "beta": 104.46}, "sites": [["Pd", "4i", 0.312, 0, 0.3666], ["Pt", "2a", 0, 0, 0], ["Ga", "4i", 0.1144, 0, 0.7883], ["Ga", "4i", 0.1416, 0, 0.3165], ["Ga", "4i", 0.2856, 0, 0.8604], ["Ga", "4i", 0.4727, 0, 0.6943]], "relaxed_in": "r²SCAN", "starting_structure": "a calculated one from the Alexandria database"}, "ground_state": {"method": "r²SCAN", "program": "dft", "energy_above_hull_meV_per_atom": 63, "magnetic_order": "none"}, "notes_on_the_results": {"notes": ["The plasma frequency is 5.78 eV along b, 4.71 at 22° from c and 3.77 at 19° from [101], with a root mean square of 4.82. On their own k-mesh, these sums have 0.22 states per eV and atom at the Fermi level.", "The resistivity times λ is 13.5 × 10⁻¹⁶ Ω m² along b, 18.3 at 23° from c and 27.6 at 20° from [101], with a harmonic mean of 18.2."]}, "run_times": {"this_property": ["r²SCAN single point with band energies, 8 runs (11 atoms, 240 k-points): from 11 s (bands at 112 k-points) to 52 s (bands at 321 k-points) on 16 vCPUs, summing to 3.7 min.", "BoltzTraP2, band interpolation and Boltzmann transport, 4 runs (11 atoms, 7 bands): from 7 s (112 irreducible k-points) to 49 s (2,482 irreducible k-points) on 4 vCPUs (Intel Xeon), summing to 85 s.", "Together these used 65 vCPU-minutes."]}}